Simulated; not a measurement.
{"formula": "BaPdF6", "space_group": "R-3", "property": "effective masses", "method": {"name": "r²SCAN without spin–orbit coupling or phonons, as the bare bands' conductivity masses, averaged over each edge's carriers at 300 K", "program": "The DFT code and BoltzTraP2 26.3.1"}, "notes": ["A carrier's mass is the harmonic mean over directions.", "The distance to the next band is the least at one k-point, among the states within 0.1 eV of the edge.", "Coordinates of k are in the reciprocal axes of the conventional cell.", "The remaining notes are on the crystal's structure and ground state.", "In our tests on compounds of Rh, Ir, Pd, Pt or Au with oxygen or a halogen, the gap in r²SCAN was typically 30 to 50% narrower than HSE06's, which may itself be too wide."], "caution": "Some of these results are doubtful; see the notes after them.", "structure": {"cell": {"a": 5.366, "c": 15.119}, "sites": [["Ba", "3a", 0, 0, 0], ["Pd", "3b", 0, 0, 0.5], ["F", "18f", 0.0118, 0.4331, 0.0921]], "relaxed_in": "r²SCAN", "starting_structure": "a calculated one from the Alexandria database"}, "values": {"electron_mass_mₑ": 4.2, "electron_masses_by_direction_mₑ": {"in the ab plane": 3.4, "along c": 7.5}, "electron_density_of_states_mass_mₑ": 8.2, "effective_density_of_conduction_states_at_300_K_per_cm3": 5.9e+20, "conduction_bottom_at": "zone-boundary point k = (0, 0.5, 1)", "distance_to_the_next_conduction_band_eV": 0.14, "hole_mass_mₑ": 5.0, "hole_masses_by_direction_mₑ": {"in the ab plane": 4.9, "along c": 5.1}, "hole_density_of_states_mass_mₑ": 12, "effective_density_of_valence_states_at_300_K_per_cm3": 1.1e+21, "valence_top_at": "zone-boundary point k = (0.5, 0, 0.5)", "distance_to_the_next_valence_band_eV": 0.05}, "ground_state": {"method": "r²SCAN", "program": "dft", "energy_above_hull_meV_per_atom": 55, "magnetic_order": "none"}, "notes_on_the_results": {"notes": ["The remaining notes are on the crystal's structure and ground state.", "The crystal lies 55 meV per atom above another structure of this formula, one built by analogy with a form of BaNiF₆, in space group R-3m."], "on_the_method": {"known_error": "We have no test on bands as narrow as its electrons' and holes', whose masses depend strongly on the functional, and whose real carriers often hop as small polarons."}}, "run_times": {"this_property": ["r²SCAN single point with band energies (8 atoms, 81 k-points, bands at 74 k-points): 11 s on 4 vCPUs (AMD EPYC).", "r²SCAN single point with band energies, 3 runs (8 atoms, 81 k-points): from 7 s (bands at 295 k-points) to 10 s (bands at 320 k-points) on 16 vCPUs (AMD EPYC), summing to 26 s.", "BoltzTraP2, band interpolation and Boltzmann transport (8 atoms, 5 bands, 329 irreducible k-points): 7 s on 4 vCPUs (AMD EPYC).", "Together these used 8.1 vCPU-minutes."]}}